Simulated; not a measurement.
{"formula": "TiNb3Ir4", "space_group": "P4/mmm", "property": "Bader charges", "method": {"name": "r²SCAN, with Bader's analysis of the density", "program": "our DFT code", "known_error": "In our tests on over 100 crystals, our DFT code's and VASP's mean charges of an element differed by 0.01 e in the median, and by about 0.3 e at most, in perchlorates, where our DFT code's match a calculation with all the electrons."}, "notes": ["Sites are numbered by element in the order of the structure's list, and are given only where an element's atoms differ by 0.05 e or more.", "A Bader charge is not an oxidation state: in a salt it's usually smaller, and in an alloy it also counts how the atoms share the space.", "Our own script averages the atoms' charges, and gives any maximum of the density on a bond between two like atoms of a non-metal or metalloid to those atoms.", "Electrons between the atoms, as in an electride, count as an atom's unless the density has a maximum there.", "The values leave out spin–orbit coupling."], "structure": {"cell": {"a": 2.889, "c": 14.958}, "sites": [["Ti", "1a", 0, 0, 0], ["Nb", "1b", 0, 0, 0.5], ["Nb", "2g", 0, 0, 0.2437], ["Ir", "2h", 0.5, 0.5, 0.1104], ["Ir", "2h", 0.5, 0.5, 0.3723]], "relaxed_in": "r²SCAN", "starting_structure": "a calculated one from the Alexandria database"}, "values": {"mean_charges_e": {"Ti": 1.56, "Nb": 1.23, "Ir": -1.31}, "charges_of_unlike_sites_e": {"Ir1": -1.37, "Ir2": -1.25}, "mean_basin_volumes_Å3": {"Ti": 8.3, "Nb": 12.9, "Ir": 19.4}}, "ground_state": {"method": "r²SCAN", "program": "our DFT code", "energy_above_hull_meV_per_atom": 5, "magnetic_order": "none"}, "run_times": {"this_property": ["Our DFT code, r²SCAN single point with Bader charges (8 atoms, 676 k-points): 20 s on 4 vCPUs (AMD EPYC)."]}}